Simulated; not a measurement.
{"series": "In on Bi's site in different crystals", "what_changes": "the host, in order of its band gap", "about": "These values are gathered from the members' own records, and the series may have further members that aren't given here. A pair of members is compared in the methods that have both. The methods disagree on it if two put it in opposite orders, each by more than any stated margin, and it's otherwise too close to tell if one is within that margin. Signs are counted likewise. A percentage is null where the mean size is within the margin. Agreement between methods doesn't show that they're right.", "quantities": [{"quantity": "the acceptor level, at which it turns negative, in eV above the valence-band top", "methods_and_checks": ["Each member is one guest atom in a supercell at one k-point, corrected for the cell's size, and usually by a larger cell in r²SCAN, which in narrow gaps has four. With VASP its structures were searched for in PBEsol and relaxed in r²SCAN, with rVV10 where that is named. The hybrids HSE06 and DD-RSH-CAM, in our DFT code, start mainly from those and from each other's, and r²SCAN's levels are set against HSE06's band edges, so the three aren't independent. Spin–orbit coupling is left out. Where an element has several sites, members may be on different ones. A value that isn't settled is left out, and the members' own records have further doubts. On 104 measured levels r²SCAN was 14% of the gap off on average, which passed our mark. It missed on 3d metals on a site and in Ge. On 105 measured levels HSE06 was 13% of the gap off on average, which passed our mark. It missed on 3d metals on a site, on interstitials and in Ge. On 98 measured levels DD-RSH-CAM was 16% of the gap off on average, which passed our mark. It missed on 3d metals on a site, on interstitials, in Ge, on single acceptors, on interstitial hydrogen and on 3d metals. The tests of the method as it's run here weren't blind: the calculation, and our rules for which values count, were refined after results on those cases had been seen, though nothing was fitted to them. In earlier blind tests against measurement, all three passed our mark on hydrogen and missed it on single donors, and r²SCAN passed it on 3d metals and missed it on single acceptors. A level in the gap is never negative, so the tally of signs says nothing here."], "members": [{"member": "BiSbTe3 (P2/m)", "note": "None is counted, though there may be one, in r²SCAN+rVV10 and DD-RSH-CAM. It isn't settled in HSE06."}, {"member": "Bi2Se3 (R-3m)", "note": "None is counted, though there may be one, in each method."}, {"member": "Bi2Te3 (R-3m)", "r²SCAN+rVV10": 0.81, "HSE06": 0.84, "DD-RSH-CAM": 0.69}, {"member": "SrBi2Ta2O9 (Cmc2_1)", "note": "It is (0/−2) in each method.", "r²SCAN": 3.36, "HSE06": 3.36, "DD-RSH-CAM": 3.86}], "agreement": {"margin": 0.05, "all methods": {"on_each_member's_sign": {"agree": 2, "disagree": 0}, "on_each_pair's_order": {"agree": 1, "disagree": 0}}, "DD-RSH-CAM against HSE06": {"on_each_member's_sign": {"agree": 2, "disagree": 0}, "on_each_pair's_order": {"agree": 1, "disagree": 0}, "mean_difference": 0.175, "mean_absolute_difference_as_percent_of_the_mean_size": 15.5, "mean_absolute_difference_in_changes_between_members_as_percent_of_their_mean_size": 25.8}}}, {"quantity": "formation energy from the elements at 0 K, with the Fermi level in mid-gap, in eV", "methods_and_checks": ["The guest comes from its element at 0 K, and any atom that it replaces returns to its own, so no compound limits their chemical potentials. The Fermi level is in the middle of HSE06's gap, and each method has its own lowest charge there. The elements have r²SCAN's structures and magnetic orders in each method, but for weak moments and moves worth under 0.05 eV, and any change that r²SCAN found in a larger supercell is added in each. Unless it's noted otherwise, the r²SCAN and rev-vdW-DF2 values are VASP's, shifted by our DFT code's difference from it on single points in r²SCAN. The HSE06 value comes from the same code and supercells as its levels, with no dispersion forces. The rev-vdW-DF2 value comes from single points in VASP on r²SCAN's structures and spins, at each charge within 0.5 eV of the lowest in r²SCAN. HSE06's and rev-vdW-DF2's formation energies haven't been checked against measurements."], "members": [{"member": "BiSbTe3 (P2/m)", "r²SCAN+rVV10": -0.24, "rev-vdW-DF2": -0.02}, {"member": "Bi2Se3 (R-3m)", "r²SCAN+rVV10": -0.47, "HSE06": -0.47, "rev-vdW-DF2": -0.2}, {"member": "Bi2Te3 (R-3m)", "r²SCAN+rVV10": -0.18, "HSE06": -0.15, "rev-vdW-DF2": 0.07}, {"member": "SrBi2Ta2O9 (Cmc2_1)", "r²SCAN": -0.18, "HSE06": -0.17, "rev-vdW-DF2": 0.21}], "agreement": {"margin": 0.1, "all methods": {"on_each_member's_sign": {"agree": 1, "disagree": 1, "too_close_to_tell": 2}, "on_each_pair's_order": {"agree": 3, "disagree": 0, "too_close_to_tell": 2}}, "r²SCAN+rVV10 against rev-vdW-DF2": {"on_each_member's_sign": {"agree": 1, "disagree": 0, "too_close_to_tell": 2}, "on_each_pair's_order": {"agree": 2, "disagree": 0, "too_close_to_tell": 1}, "mean_difference": -0.247, "mean_absolute_difference_as_percent_of_the_mean_size": null, "mean_absolute_difference_in_changes_between_members_as_percent_of_their_mean_size": 18.5}, "HSE06 against rev-vdW-DF2": {"on_each_member's_sign": {"agree": 1, "disagree": 1, "too_close_to_tell": 1}, "on_each_pair's_order": {"agree": 2, "disagree": 0, "too_close_to_tell": 1}, "mean_difference": -0.29, "mean_absolute_difference_as_percent_of_the_mean_size": 181.2, "mean_absolute_difference_in_changes_between_members_as_percent_of_their_mean_size": 39.0}}}]}